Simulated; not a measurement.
{"formula": "Ba3Al4O9", "space_group": "P-1", "property": "surface energy and band edges", "of": {"face": "(0 0 1)", "termination": "AlO, with 2 O at 0.26 Å beneath it as cut"}, "method": {"name": "r²SCAN on a slab, with HSE06 for the band edges that are marked so", "program": "dft", "known_error": "In our tests on ten faces, ionisation energies were on average 0.4 eV off in HSE06 and 0.8 in r²SCAN, and up to 1.1 and 1.7 too low (MgO), and seven faces' affinities 0.3 and 0.4 eV off on average, and up to 0.9 and 1.2; the surface energy is untested."}, "notes": ["The band edges are the crystal's own, and leave out the face's states in the gap.", "The cut breaks 7.4 Ba–O (2.71 to 3.04 Å) and 3.7 Al–O (1.76 Å) bonds per nm², for the two new faces together.", "The slab is bare and stoichiometric. A learned potential (PET-OMat) chose its cut and starting positions, from which r²SCAN relaxed it, with its middle held. A reconstruction may have been missed.", "The remaining notes are on the crystal's structure and ground state.", "The gap in r²SCAN is typically 20 to 30% too narrow, by our tests."], "caution": "Some of these results are doubtful; see the notes after them.", "values": {"surface_energy_J_per_m2": 1.01, "ionisation_energy_eV": 5.54, "electron_affinity_eV": 1.12, "ionisation_energy_hse06_eV": 6.26, "electron_affinity_hse06_eV": 0.84, "gap_at_face_eV": 3.64, "filled_surface_states_above_valence_top_eV": 0.57, "empty_surface_states_below_conduction_bottom_eV": 0.21, "tensile_surface_stress_averaged_over_directions_N_per_m": 0.5, "outer_atoms_move_out_from_slab_middle_A": {"O": -0.08, "Al": -0.31}}, "structure": {"cell": {"a": 6.934, "b": 8.154, "c": 9.764, "alpha": 85.05, "beta": 73.61, "gamma": 73.7}, "sites": [["Ba", "2i", 0.0485, 0.0545, 0.1945], ["Ba", "2i", 0.1764, 0.5607, 0.1523], ["Ba", "2i", 0.3032, 0.2176, 0.4627], ["Al", "2i", 0.2607, 0.7221, 0.433], ["Al", "2i", 0.3338, 0.5581, 0.7323], ["Al", "2i", 0.414, 0.1848, 0.8057], ["Al", "2i", 0.4339, 0.8225, 0.9112], ["O", "2i", 0.0386, 0.7902, 0.371], ["O", "2i", 0.2044, 0.6995, 0.6196], ["O", "2i", 0.2317, 0.382, 0.7913], ["O", "2i", 0.2809, 0.0292, 0.8796], ["O", "2i", 0.2953, 0.6813, 0.8825], ["O", "2i", 0.3101, 0.2308, 0.1939], ["O", "2i", 0.3985, 0.5183, 0.3546], ["O", "2i", 0.4162, 0.7982, 0.0947], ["O", "2i", 0.4236, 0.8656, 0.3731]], "relaxed_in": "r²SCAN", "starting_structure": "a guess, made by putting other elements into another crystal's structure, and relaxing or resizing it with learned potentials", "slab": {"atoms": 96, "thickness_A": 28.1, "surface_cell": {"a": 6.93, "b": 8.15, "gamma": 73.7}}}, "ground_state": {"method": "r²SCAN", "program": "dft", "energy_above_hull_meV_per_atom": 0, "magnetic_order": "none"}, "notes_on_the_results": {"notes": ["The lowest of the face's empty states lies only 1.33 eV under the vacuum level, and so may reach well outside the face."]}, "run_times": {"this_property": ["The learned potential PET-OMat, first guess at the structure, which DFT may not use (32 atoms): 13 s on 4 vCPUs (AMD EPYC).", "The learned potential PET-OMat, screening and relaxations of candidate slabs, 3 runs (at most 128 atoms): from 3.0 min (1 face) to 27 min (15 faces) on 16 vCPUs (AMD EPYC), summing to 34 min.", "r²SCAN relaxation in a fixed cell, 6 runs (cell with vacuum): from 25 s (64 atoms, 6 k-points, 7 steps) to 79 s (96 atoms, 6 k-points, 8 steps) on 16 vCPUs (AMD EPYC), summing to 4.3 min.", "r²SCAN single point, 13 runs: from 6 s (32 atoms, 3×3×3 k-mesh) to 53 s (96 atoms, 9 k-points, cell with vacuum) on 16 vCPUs (AMD EPYC), summing to 5.3 min.", "r²SCAN single point with band energies, 4 runs: from 7 s (32 atoms, 18 k-points, bands at 1 k-point) to 2.4 min (96 atoms, 9 k-points, bands at 17 k-points, cell with vacuum) on 16 vCPUs (AMD EPYC), summing to 4.6 min.", "r²SCAN single point with band energies (32 atoms, 12 k-points, bands at 1 k-point): 16 s on 4 vCPUs (AMD EPYC).", "HSE06 single point with band energies (32 atoms, 12 k-points, bands at 1 k-point): 20 s on 16 vCPUs (AMD EPYC).", "HSE06 single point, 3 runs (64 atoms, 4 k-points, cell with vacuum): 17 to 52 min each on 16 vCPUs (AMD EPYC), summing to 88 min.", "Together these used 37 vCPU-hours.", "These runs were for 3 cuts of its faces together."]}}